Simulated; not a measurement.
{"formula": "AgTaWO6", "space_group": "R3", "property": "Bader charges", "method": {"name": "r²SCAN, with Bader's analysis of the density", "program": "our DFT code", "known_error": "In our tests on over 100 crystals, our DFT code's and VASP's mean charges of an element differed by 0.01 e in the median, and by about 0.3 e at most, in perchlorates, where our DFT code's match a calculation with all the electrons."}, "notes": ["Sites are numbered by element in the order of the structure's list, and are given only where an element's atoms differ by 0.05 e or more.", "A Bader charge is not an oxidation state: in a salt it's usually smaller, and in an alloy it also counts how the atoms share the space.", "Our own script averages the atoms' charges, and gives any maximum of the density on a bond between two like atoms of a non-metal or metalloid to those atoms.", "The values leave out spin–orbit coupling.", "The remaining notes are on the crystal's structure and ground state.", "r²SCAN puts Cu's and Ag's filled d levels too high, so such a compound's gap is typically 0.8 to 1.5 eV too narrow, and can close.", "With spin–orbit coupling a gap in r²SCAN is usually too narrow, so it needn't be nearer the real one than the gap without."], "values": {"mean_charges_e": {"Ag": 0.74, "Ta": 3.05, "W": 3.19, "O": -1.16}, "charges_of_unlike_sites_e": {"O1": -1.14, "O2": -1.19}, "mean_basin_volumes_Å3": {"Ag": 16.1, "Ta": 9.1, "W": 8.6, "O": 13.4}}, "structure": {"cell": {"a": 5.444, "c": 13.562}, "sites": [["Ag", "3a", 0, 0, 0], ["Ta", "3a", 0, 0, 0.2574], ["W", "3a", 0, 0, 0.7561], ["O", "9b", 0.0035, 0.462, 0.4923], ["O", "9b", 0.1174, 0.777, 0.329]], "relaxed_in": "r²SCAN", "starting_structure": "a calculated one, made by putting other elements into a structure from the Materials Project or the Crystallography Open Database and relaxing it with the learned potential PET-OMat"}, "ground_state": {"method": "r²SCAN", "program": "our DFT code", "energy_above_hull_meV_per_atom": 26, "magnetic_order": "none"}, "run_times": {"this_property": ["Our DFT code, r²SCAN single point with Bader charges (9 atoms, 7×7×7 k-mesh): 20 s on 4 vCPUs (AMD EPYC)."]}}